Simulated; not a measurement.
{"formula": "AgNi(SO4)F", "space_group": "P-1", "property": "magnetic ordering temperature, exchange couplings and magnons", "method": {"name": "r²SCAN+U (U = 2.4 eV on Ni) fit to collinear orders' energies, with a classical Monte Carlo", "program": "The DFT code and UppASD 6.0.2", "known_error": "On oxides and fluorides with a U it was mostly too low, and came within a quarter of the measured ordering temperature for 7 of 9 in our first test but only 1 of 11 in a second, where it gave 0.1 to 2 times the measured one, and it was far too high for a ferromagnetic iodide."}, "notes": ["The couplings are from the energies of collinear orders, with the relaxed crystal held. 25 runs were made, in cells of up to 32 atoms. The k-meshes have 24 to 60 points.", "The magnons are from linear spin-wave theory without anisotropy.", "The Curie–Weiss temperature is much rougher than an ordering temperature, and can have the wrong sign where couplings compete.", "A coupling's neighbours are the number of such pairs that an atom of its first site has, on average.", "With the same couplings, quantum spins S would have mean-field and Curie–Weiss temperatures (S + 1)/S times as large as these classical ones.", "With a U the couplings and magnons may still be too strong. Classical spins order too low, which can hide that in the temperature.", "An element's sites are numbered as they come in the structure.", "The remaining notes are on the crystal's structure and ground state.", "In our tests on oxides of divalent Mn or Ni, the gap in r²SCAN with a U was mostly too narrow, by up to 1.8 eV.", "r²SCAN+U can choose the wrong magnetic order, or give one to a crystal that really has none."], "caution": "Some of these results are doubtful; see the notes after them.", "values": {"neel_temperature_K": 20, "mean_field_temperature_K": 44, "curie_weiss_temperature_K": -39, "model_keeps_the_order": true, "magnon_bandwidth_meV": 12, "fastest_magnon_speed_km_per_s": 5.7, "slowest_magnon_speed_km_per_s": 1.6, "mean_spins_with_what_they_induce_μB": {"Ni1": 2.0, "Ni2": 2.0}, "chief_couplings": [{"pair": "Ni1–Ni2", "distance_Å": 3.59, "neighbours": 2, "spins": "opposed", "J_meV": -4.85}, {"pair": "Ni1–Ni2", "distance_Å": 5.61, "neighbours": 2, "spins": "parallel", "J_meV": 0.13}, {"pair": "Ni1–Ni2", "distance_Å": 5.81, "neighbours": 2, "spins": "parallel", "J_meV": 0.14}, {"pair": "Ni1–Ni2", "distance_Å": 6.07, "neighbours": 2, "spins": "opposed", "J_meV": 0.06}, {"pair": "Ni1–Ni1", "distance_Å": 5.44, "neighbours": 2, "spins": "opposed", "J_meV": -0.48}, {"pair": "Ni1–Ni1", "distance_Å": 7.18, "neighbours": 2, "spins": "parallel", "J_meV": 0.03}, {"pair": "Ni2–Ni2", "distance_Å": 5.54, "neighbours": 2, "spins": "opposed", "J_meV": -0.67}, {"pair": "Ni2–Ni2", "distance_Å": 7.18, "neighbours": 2, "spins": "parallel", "J_meV": 0.03}]}, "structure": {"cell": {"a": 5.439, "b": 5.538, "c": 7.182, "alpha": 107.72, "beta": 102.85, "gamma": 104.92}, "sites": [["Ag", "2i", 0.3445, 0.6619, 0.2089], ["Ni", "1a", 0, 0, 0], ["Ni", "1b", 0, 0, 0.5], ["S", "2i", 0.3113, 0.6831, 0.7311], ["O", "2i", 0.1115, 0.6871, 0.8428], ["O", "2i", 0.2445, 0.4072, 0.5788], ["O", "2i", 0.3192, 0.8771, 0.6254], ["O", "2i", 0.4185, 0.2395, 0.1154], ["F", "2i", -0.041, 0.1156, 0.7701]], "relaxed_in": "r²SCAN+U (U = 2.4 eV on Ni)", "starting_structure": "a calculated one from the Open Quantum Materials Database"}, "ground_state": {"method": "r²SCAN+U", "program": "dft", "energy_above_hull_meV_per_atom": 19, "magnetic_order": "antiferromagnetic"}, "notes_on_the_results": {"notes": ["They are fitted to E = −Σ J e·e over pairs of unit vectors, so a positive J favours parallel spins. There are 14 couplings, out to 7.4 Å, which take in those of longer bonds. Of the couplings, 6 are too small to tell from none, and taken as none. The fit has no separate term for one bond within that reach, at 7.15 Å, so its coupling is either missing or taken in by others. The fit misses the energies by 0.00 meV per spin, where those energies span 11 meV per spin.", "All of one atom's couplings add up to: Ni1 +11.2, Ni2 +11.5 meV. In such a sum each counts as positive where it favours this order. In the model, parallel spins lie 11 meV per spin above this order, with the structure held.", "In the model this order is stable against every small turn, so no spiral, canting or other order lies lower."]}, "run_times": {"this_property": ["r²SCAN+U single point, 25 runs (spin-polarised): from 10 s (16 atoms, 60 k-points) to 32 s (32 atoms, 36 k-points) on 16 vCPUs, summing to 8.2 min.", "UppASD, classical Heisenberg Monte Carlo temperature scan with the model's ground state and spin waves (4 spins and 24 couplings per cell, supercells of some thousands of spins): 19 s on 16 vCPUs (AMD EPYC).", "Together these used 2.3 vCPU-hours."]}}